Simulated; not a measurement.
{"formula": "Ba2Sc2O5", "space_group": "P4/mmm", "property": "electronic permittivity and Born charges", "method": {"name": "HSE06 perturbation theory, with the ions held, on the structure from r²SCAN", "program": "dft", "known_error": "In our tests of HSE06 on 19 crystals without moments, the electronic permittivity was typically 2% from the measured one, and at worst 35% too low."}, "notes": ["The indices and the reflectance, at normal incidence, hold well below the gap and above the vibrations, and the polarisability is by Clausius and Mossotti's relation. A single permittivity is a mean over directions, and the single index and the reflectance follow from the mean electronic permittivity. The principal indices are listed lowest first, and the birefringence is their spread.", "Tensors have x along a and y in the plane of a and b, and a Born tensor is that of the atom at its site's listed position, with a row for each direction of the field. An element's sites are numbered in the structure's order.", "The structure's stability wasn't tested in HSE06.", "The remaining notes are on the crystal's structure and ground state.", "The gap in r²SCAN is typically 20 to 30% too narrow, by our tests."], "caution": "The crystal's structure or ground state is in some doubt; see the notes after the results.", "structure": {"cell": {"a": 4.143, "c": 8.227}, "sites": [["Ba", "1a", 0, 0, 0], ["Ba", "1b", 0, 0, 0.5], ["Sc", "2h", 0.5, 0.5, 0.2389], ["O", "1c", 0.5, 0.5, 0], ["O", "4i", 0, 0.5, 0.2791]], "relaxed_in": "r²SCAN", "starting_structure": "a calculated one from the Alexandria database"}, "values": {"electronic_permittivity": 3.88, "refractive_index": 1.97, "principal_refractive_indices": [1.963, 1.974, 1.974], "birefringence": 0.012, "reflectance_below_the_gap": 0.107, "electronic_polarisability_Å3_per_formula_unit": 16.5, "electronic_permittivity_tensor": [[3.9, 0, 0], [0, 3.9, 0], [0, 0, 3.85]], "born_charges_e": [{"site": "Ba1", "mean": 2.66, "tensor": [[2.65, 0, 0], [0, 2.65, 0], [0, 0, 2.68]]}, {"site": "Ba2", "mean": 2.7, "tensor": [[2.31, 0, 0], [0, 2.31, 0], [0, 0, 3.5]]}, {"site": "Sc", "mean": 3.69, "tensor": [[4.14, 0, 0], [0, 4.14, 0], [0, 0, 2.81]]}, {"site": "O1", "mean": -2.37, "tensor": [[-1.84, 0, 0], [0, -1.84, 0], [0, 0, -3.43]]}, {"site": "O2", "mean": -2.6, "tensor": [[-3.54, 0, 0], [0, -2.16, 0], [0, 0, -2.09]]}]}, "ground_state": {"method": "r²SCAN", "program": "dft", "energy_above_hull_meV_per_atom": 48, "magnetic_order": "none"}, "notes_on_the_results": {"notes": ["The remaining notes are on the crystal's structure and ground state.", "Another structure of this formula, one from the Materials Project in space group Pbam, lies 29 meV per atom below the crystal."]}, "run_times": {"this_property": ["HSE06 single point (9 atoms, 36 k-points): 7 s on 16 vCPUs (AMD EPYC).", "HSE06 DFPT permittivity and Born charges with their ground state (9 atoms, 36 k-points, further k-points of its own for the field's response): 29 s on 16 vCPUs (AMD EPYC).", "Together these used 9.6 vCPU-minutes."]}}